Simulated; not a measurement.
{"formula": "PaPt2Zn", "space_group": "R-3m", "property": "relaxed structure and formation energy", "method": {"name": "r²SCAN", "program": "dft", "known_error": "On compounds of Pa to Cm in our tests, with or without rVV10, it missed over 50 measured formation enthalpies by 0.07 to 0.08 eV per atom and 147 volumes by 2.2% on average. Its competing phases and elements may have used any of our builds. Put on one zero, their energies agreed within 0.13 meV per atom in nine of ten, but about one magnetic run in fifty ended in another state."}, "notes": ["A learned potential took the relaxation's first steps, and DFT finished it. No distortion of lower symmetry was looked for, except any that an order of spins or orbitals brings, so the crystal may be unstable against one.", "The values with spin–orbit coupling rest on a further run, with no atom moved. All the others leave it out. With Pa to Cm we haven't tested the coupling's effect on the formation energy against measurement, and it can differ much between functionals and between programs.", "The hull is built from a list of measured and predicted phases of these elements, in the same method. Most of those were relaxed by a learned potential and then loosely by DFT, which in a few left the potential's cell as it was.", "In our tests the cohesive energies of 22 transition metals missed by 0.4 eV per atom on average, and a compound carries its elements' errors in proportion.", "In our tests the cohesive energies of Th to Cm missed by up to 1 eV per atom.", "The states at the Fermi level are averaged over about 0.1 eV.", "Few compounds of Pa have been made, so a missing competing phase is likelier than usual.", "Protactinium has no stable isotope, so this crystal is radioactive.", "DFT can miss strong correlation in the 5f bands of protactinium, so the real states at the Fermi level may be quite different."], "values": {"formation_energy_eV_per_atom": -0.926, "energy_above_hull_meV_per_atom": 0, "cohesive_energy_eV_per_atom": 5.73, "band_gap_eV": 0.0, "states_at_fermi_level_per_eV_per_atom": 0.91, "unenhanced_sommerfeld_coefficient_mJ_per_K2_per_mol_of_atoms": 2.14, "density_g_per_cm3": 15.21, "volume_Å3_per_atom": 18.73, "magnetic_order": "none", "formation_energy_with_spin_orbit_eV_per_atom": -0.933, "band_gap_with_spin_orbit_eV": 0.0, "states_at_fermi_level_with_spin_orbit_per_eV_per_atom": 0.91, "dimensions_of_bonding": 3, "is_polar": false, "nearest_neighbours_Å": {"Pt–Zn": 2.62, "Pa–Pt": 2.92}, "neighbours": {"Pa": "8 Pt (6 at 2.92 and 2 at 3.10 Å) and 6 Zn at 3.40 Å", "Pt": "3 Zn at 2.62 Å, 4 Pa (3 at 2.92 and 1 at 3.10 Å) and 3 Pt at 2.96 Å", "Zn": "6 Pt at 2.62 Å and 6 Pa at 3.40 Å"}, "lowest_mixture_of_other_formulas": [{"formula": "PaPt2", "space_group": "I4/mmm", "share_of_atoms": 0.562, "formation_energy_eV_per_atom": -1.155, "structure_is_by_analogy": true}, {"formula": "PtZn3", "space_group": "I4/mmm", "share_of_atoms": 0.25, "formation_energy_eV_per_atom": -0.441, "structure_is_from": "the Materials Project"}, {"formula": "PaPtZn", "space_group": "P-62m", "share_of_atoms": 0.188, "formation_energy_eV_per_atom": -0.796, "structure_is_from": "Alexandria"}], "energy_above_that_mixture_meV_per_atom": -17}, "structure": {"cell": {"a": 4.328, "c": 13.856}, "sites": [["Pa", "3a", 0, 0, 0], ["Pt", "6c", 0, 0, 0.2238], ["Zn", "3b", 0, 0, 0.5]], "relaxed_in": "r²SCAN", "before_relaxation": {"source": "a calculated one from the Open Quantum Materials Database", "space_group": "R-3m", "cell": {"a": 4.405, "c": 13.586}, "sites": [["Pa", "3a", 0, 0, 0], ["Pt", "6c", 0, 0, 0.2249], ["Zn", "3b", 0, 0, 0.5]]}}, "notes_on_the_results": {"notes": ["The formation energy is relative to tetragonal Pa, fcc Pt and hcp Zn.", "Learned potentials relaxed some other structures of this formula and put them higher, and DFT didn't calculate them. The nearest is in space group Fm-3m, and is estimated to lie about 115 meV per atom higher.", "The relaxed crystal is itself among the listed phases, one from OQMD.", "Weak moments appear on a coarse mesh of k-points, but not on the finest."]}, "run_times": {"relaxation_and_ground_state": ["The learned potential PET-MAD, first guess at the structure, which DFT may not use (4 atoms): 14 s on 4 vCPUs (Intel Xeon).", "r²SCAN single point, 13 runs: from 8 s (4 atoms, 162 k-points, spin-polarised) to 34 s (8 atoms, 224 k-points, spin-polarised, light settings) on 4 vCPUs (Intel Xeon), summing to 3.7 min.", "r²SCAN single point, 2 runs (8 atoms, 256 k-points, spin-polarised, light settings): 12 to 17 s each on 16 vCPUs (Intel Xeon).", "r²SCAN relaxation, 3 runs (4 atoms, spin-polarised): from 17 s (675 k-points, 6 steps) to 35 s (2,700 k-points, 5 steps) on 16 vCPUs (Intel Xeon), summing to 82 s.", "r²SCAN single point with band energies (4 atoms, 675 k-points, bands at 292 k-points): 26 s on 4 vCPUs (Intel Xeon).", "r²SCAN single point with density of states (4 atoms, 1,960 k-points): 55 s on 4 vCPUs (Intel Xeon).", "r²SCAN+SOC single point with density of states (4 atoms, 1,960 k-points): 25 s on 16 vCPUs (Intel Xeon).", "Together these used 57 vCPU-minutes."]}}